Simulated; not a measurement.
{"formula": "TiAl3", "space_group": "Pm-3m", "property": "dilute substitutional solute", "of": {"solute": "Ru"}, "method": {"name": "r²SCAN supercell, relaxed in a fixed cell and corrected for its strain", "program": "dft", "known_error": "In pure non-magnetic metals, plain r²SCAN missed 22 measured heats of solution by 0.13 eV on average and up to 0.5, 32 changes of volume by 0.6 Å³ and up to 3.8, with transition metals' the worst, and 18 bindings with a vacancy by 0.07 eV and up to 0.2, and all three heats at saturation were 0.3 to 0.7 eV too high; no compound was checked."}, "notes": ["One atom of Ru took the place of one of Al or Ti in a supercell of 48 atoms that repeats every 9.7 Å, and the atoms were relaxed in the fixed cell. Each of two unlike sites was calculated."], "caution": "The crystal's structure or ground state is in some doubt; see the notes after the results.", "structure": {"cell": {"a": 3.956}, "sites": [["Ti", "1a", 0, 0, 0], ["Al", "3c", 0, 0.5, 0.5]], "relaxed_in": "r²SCAN", "starting_structure": "a calculated one from the Materials Cloud three-dimensional crystals database, as copied in the data set Massive Atomic Diversity"}, "values": {"replaces": "Al", "heat_of_solution_from_its_element_eV": -1.92, "chemical_potential_of_the_replaced_atom_for_that_heat_from_its_element_eV": -0.22, "heat_of_solution_at_saturation_eV": -0.05, "change_of_volume_Å3_per_solute_atom": -3.6, "strongest_binding_with_a_neighbouring_vacancy_that_is_not_rare_at_that_chemical_potential_eV": -0.35, "that_vacancy_is_of": "Ti"}, "ground_state": {"method": "r²SCAN", "program": "dft", "energy_above_hull_meV_per_atom": 33, "magnetic_order": "none"}, "notes_on_the_results": {"notes": ["Its heat of solution on Al is −1.92 eV, counted from hcp Ru (space group P6_3/mmc), so dissolving it gives off heat. That is for the growth of the host that favours the solute most, with a chemical potential, counted from the element at 0 K, of −0.22 eV for Al, in equilibrium with solid Ti₃Al₇ from Alexandria. The heat would be −1.20 eV on Ti, in the growth that favours each. So those differences needn't be site preferences. The Ru prefers the site of Al to that of Ti by 1.39 eV where the host is grown poorest in Al, and the site of Al to that of Ti by 0.51 eV where it is poorest in Ti. At saturation the heat on Al is −0.05 eV, with chemical potentials, counted from the elements at 0 K, of −1.87 eV for Ru and −0.22 eV for Al, in equilibrium with solid RuAl₂ from the Materials Project and solid TiAl₂ from the Materials Project. With little or no cost even then, it may dissolve far beyond the dilute limit, or form a compound that isn't listed.", "With the Ru on Al, relaxing moves the nearest atoms: 4 Ti by 0.12 Å outwards; 8 Al by 0.13 Å inwards. The Ru stays on the site, and as nearest neighbours has 8 Al at 2.67 Å and 4 Ti at 2.91 Å. By the cell's stress and the host's bulk modulus, each atom of Ru would shrink the crystal by 3.6 Å³, or 23% of a mean atom's volume. The Ru has next to no moment.", "On Ti the Ru would change the volume by −2.8 Å³, and has 12 Al at 2.52 to 3.04 Å.", "Its binding energy with a vacancy of Ti at 2.80 Å is −0.35 eV, so they repel. There the Ru, which is on Al, moves 0.07 Å away from the empty site. With other neighbours it is −0.66 eV for Al at 2.80 Å. Each is counted from the solute and the vacancy in cells of their own, with every cell corrected for its strain. A lone vacancy takes 0.19 eV on Ti and 0.85 eV on Al, in the growth for which the heat of solution is given. A kind that takes over 0.3 eV more than the cheapest is rare, and its binding doesn't count.", "No site between the atoms was calculated. Each cell was relaxed again after the Ru, or a lone vacancy's neighbour, had been pushed 0.3 Å off its place, so that no symmetry could hold it. That lowered the cell's energy by 0.06 eV for the lone Ru on Ti, and the results above are for that form. A lower form may still have been missed. Zero-point motion and the entropy of vibrations are left out.", "The remaining notes are on the crystal's structure and ground state.", "The crystal lies 33 meV per atom above another structure of this formula, in space group I4/mmm."]}, "run_times": {"this_property": ["Choice of a supercell: 3 s on 16 vCPUs (Intel Xeon).", "r²SCAN single point, 3 runs (4 atoms, 2,592 k-points): 10 to 18 s each on 4 vCPUs, summing to 45 s.", "r²SCAN single point, 16 runs: from 24 s (48 atoms, 3×3×3 k-mesh, spin-polarised) to 2.6 min (48 atoms, 6×6×6 k-mesh) on 16 vCPUs (AMD EPYC), summing to 19 min.", "r²SCAN relaxation in a fixed cell, 19 runs (3×3×3 k-mesh): from 15 s (48 atoms, 4 steps) to 49 s (48 atoms, 6 steps) on 16 vCPUs (AMD EPYC), summing to 9.8 min.", "Together these used 7.7 vCPU-hours.", "Its runs, timed or not, include those on the perfect crystal, but not any shared ones behind its elements' energies and its competing phases."]}}